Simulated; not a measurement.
{"formula": "C12H18N2O4", "space_group": "P2_1", "property": "orbital make-up of the electronic states", "method": {"name": "r²SCAN+rVV10, with Löwdin's projections of the states", "program": "our DFT code", "known_error": "In our tests on 61 crystals, our DFT code and VASP agreed within 0.05 eV on a centre and 1 point on a share nine times in ten, but another choice of orbitals often changes a share by 10 to 60% of itself, and typically moves a centre by 0.1 eV, or by 0.3 for an early metal's d and 0.7 for a metal's p."}, "notes": ["Our DFT code projects the states on free atoms' orbitals, made orthogonal by Löwdin's method, and our own script averages over energy, so counts and shares are approximate.", "A shell's centre is the mean energy of the middle 80% of its filled states, over all its element's atoms, and its marks are the means around their 10% and 90% points. Its count includes its share of the bonds, so a formally empty shell has one too.", "Energies are from the valence-band top, and states are counted down to −12 eV. A shell may have gaps between its marks, so its centre is a mean and needn't be a level. Weight in a distant band can pull a mark far out, and the centre too.", "The shares of the highest filled and the lowest empty state are means over any states that are degenerate with them. Those within 0.3 eV can differ, since a flatter band nearby can outweigh that state.", "The rest of the states lies in shells that aren't named, such as most elements' outer s, or in no orbital, as between the atoms.", "The remaining notes are on the crystal's structure and ground state.", "In a crystal of molecules, the gap in r²SCAN+rVV10 was typically 35 to 45% narrower than by G₀W₀ in our tests."], "caution": "Some of these results are doubtful; see the notes after them.", "structure": {"cell": {"a": 5.985, "b": 7.62, "c": 13.125, "beta": 101.73}, "sites": [["C", "2a", 0.0708, 0, 0.0916], ["C", "2a", 0.0481, 0.1049, 0.4134], ["C", "2a", 0.0945, 0.1035, 0.5303], ["C", "2a", 0.1529, 0.5999, 0.9402], ["C", "2a", 0.235, 0.432, 0.2093], ["C", "2a", 0.2596, 0.0236, 0.3841], ["C", "2a", 0.2911, 0.535, 0.0437], ["C", "2a", 0.2964, 0.5852, 0.857], ["C", "2a", 0.3497, 0.0896, 0.8439], ["C", "2a", 0.406, 0.1233, 0.7388], ["C", "2a", 0.3911, 0.5423, 0.2888], ["C", "2a", 0.4006, 0.9564, 0.4849], ["H", "2a", 0.0415, 0.8594, 0.0992], ["H", "2a", 0.0126, 0.2392, 0.3862], ["H", "2a", 0.1057, 0.5265, 0.6133], ["H", "2a", 0.1628, 0.0463, 0.1672], ["H", "2a", 0.0867, 0.3899, 0.2397], ["H", "2a", 0.1814, 0.0168, 0.0359], ["H", "2a", 0.1159, 0.7386, 0.9513], ["H", "2a", 0.1927, 0.1567, 0.8508], ["H", "2a", 0.222, 0.915, 0.3293], ["H", "2a", 0.2094, 0.6456, 0.7843], ["H", "2a", 0.3259, 0.3153, 0.1907], ["H", "2a", 0.3228, 0.9487, 0.8533], ["H", "2a", 0.3135, 0.6109, 0.345], ["H", "2a", 0.33, 0.4477, 0.8418], ["H", "2a", 0.352, 0.2472, 0.7013], ["H", "2a", 0.363, 0.1205, 0.3532], ["H", "2a", 0.359, 0.4019, 0.0357], ["H", "2a", 0.4609, 0.6495, 0.8817], ["O", "2a", 0.0198, 0.6671, 0.4126], ["O", "2a", 0.1475, 0.5287, 0.1169], ["O", "2a", 0.4237, 0.3724, 0.5019], ["O", "2a", 0.4762, 0.6519, 0.0735], ["N", "2a", 0.2962, 0.012, 0.5644], ["N", "2a", 0.378, 0.9675, 0.6689]], "relaxed_in": "r²SCAN+rVV10", "starting_structure": "a measured one from the Crystallography Open Database"}, "values": {"filled_shells": {"C 2p": {"electrons_per_atom": 2.7, "centre_eV": -4.84, "lower_mark_eV": -8.7, "upper_mark_eV": -1.9}, "H 1s": {"electrons_per_atom": 0.7, "centre_eV": -4.98, "lower_mark_eV": -10.2, "upper_mark_eV": -1.9}, "O 2p": {"electrons_per_atom": 4.5, "centre_eV": -3.26, "lower_mark_eV": -7.4, "upper_mark_eV": -0.5}, "N 2p": {"electrons_per_atom": 3.2, "centre_eV": -4.82, "lower_mark_eV": -10.8, "upper_mark_eV": -0.2}}, "shares_within_0.3_eV_of_the_valence_band_top_percent": {"N 2p": 48, "O 2p": 21, "C 2p": 20, "H 1s": 3, "the rest": 8}, "shares_within_0.3_eV_of_the_conduction_band_bottom_percent": {"C 2p": 57, "O 2p": 31, "H 1s": 8, "the rest": 4}, "shares_of_the_highest_filled_state_percent": {"N 2p": 49, "O 2p": 24, "C 2p": 17, "H 1s": 3, "the rest": 8}, "shares_of_the_lowest_empty_state_percent": {"C 2p": 57, "O 2p": 31, "H 1s": 8, "the rest": 4}}, "ground_state": {"method": "r²SCAN+rVV10", "program": "our DFT code", "energy_above_hull_meV_per_atom": 225, "magnetic_order": "none"}, "notes_on_the_results": {"notes": ["What a shell has below the lowest energy that is counted, as in the 2s bands of N, O and F, is left out, so its count can be short. That limit may run through a band here, so the marks and centres of H 1s and N 2p may depend on it.", "The remaining notes are on the crystal's structure and ground state.", "Its volume ends 5% smaller than in the measured structure from which it began. The calculation leaves out thermal and zero-point expansion.", "Another structure of this formula, a measured one (COD 2210806) in space group C2/c, made of separate C₆H₉O₂N molecules, lies 65 meV per atom below the crystal."]}, "run_times": {"this_property": ["Our DFT code, r²SCAN+rVV10 single point with density of states (72 atoms, 60 k-points, 400-point k-mesh for the density of states): 6.3 min on 16 vCPUs (Intel Xeon)."]}}